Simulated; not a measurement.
{"material": "amorphous SiO₂/largely crystalline HfO₂ with an oxide layer of 75% Pb and 25% Th", "family": "dipole layers between amorphous silica and largely crystalline hafnia", "design": {"dopant": "Pb", "codopant": "Th", "share": 25}, "added_cations_1e14_per_cm2": {"Pb": 5.44, "Th": 1.81}, "method": "Learned potentials made this structure. NEP89 quenched the two films, and PET-MAD relaxed them, and then, with every mass set to 25 u, melted the middle of the stack at 5000 K, held it at 3200 K for 4.5 ps, cooled it to 1400 K in 9 ps and then to 100 K, and relaxed it. r²SCAN at 500 eV (PAW, Γ point, dipole correction) then relaxed it for up to 12 steps, towards 0.12 eV/Å. Atoms tagged 0 stayed where the potentials put them, and those tagged 2 moved as one body. The undoped stacks' and crystalline oxides' values were calculated beforehand in the DFT code, with the same PAW files. A threshold shift is the vacuum step of a blank, which is the same stack with a layer of HfO₂, less this stack's.", "check_against_measurements": "This method missed its check: for six elements, differences between mean shifts were 0.32 V off, where 0.25 was allowed and predicting no change gives 0.44. That supports a large change's direction, and not its size. The other quantities are unchecked. No measured shift was compared for Pb. No measured shift was compared for Th.", "limits": "There is no silicon channel, gate metal or fixed charge, and the layer was put at the interface by hand. The potentials have no explicit long-range electrostatics. PET-MAD's energies favour large dipoles more than r²SCAN's do, so it probably exaggerates differences between layers. The slab's free faces can set its gap. The melt's height is fixed by an assumed volume for each oxide, which the added thickness mostly repeats.", "note": "This is one small glass. Its step scatters from glass to glass by 0.6 to 1.2 V, depending on the layer, so only the mean of many is a prediction. A state's shares are as the DFT code divides it among the atoms, and another division would give other shares.", "zero_of_the_shifts": "The blank only adds HfO₂ to HfO₂, which should shift nothing, yet its vacuum step lies 0.26 ± 0.05 V from that of the stack with no layer, for an unknown cause. So the zero of these shifts is unsure by about that much, and those from the blank were mostly more negative than the measured ones.", "threshold_shift_of_all_cells_V": {"mean": -0.705, "standard_error": 0.078, "cells": 128, "mean_from_the_stack_with_no_layer": -0.44}, "r2SCAN": {"vacuum_step_hafnia_less_silica_eV": -0.37, "slab_gap_eV": 4.027, "highest_filled_state_shares": {"O": 0.91, "Si": 0.0, "Hf": 0.03, "Th": 0.01, "Pb": 0.05}, "lowest_empty_state_shares": {"O": 0.42, "Si": 0.01, "Hf": 0.07, "Th": 0.01, "Pb": 0.49}, "threshold_shift_V": -1.332, "largest_force_left_eV_per_angstrom": 0.089, "dopants": {"Pb": {"effective_coordination_number": 3.69, "oxygen_bond_angstrom": 2.376, "share_of_its_oxygens_on_Si": 0.45, "share_of_its_oxygens_on_Hf": 0.55}, "Th": {"effective_coordination_number": 6.58, "oxygen_bond_angstrom": 2.384, "share_of_its_oxygens_on_Si": 0.43, "share_of_its_oxygens_on_Hf": 0.57}}, "Si_O_Si_bridges": 43, "oxygens_on_one_Si": 10, "O_O_bonds": 0}, "structure_from_the_learned_potentials": {"cell_angstrom": [10.5, 10.5, 30.0], "elements": "O O O O O Si Si Si Si O Si Si O O O O O O O O Si Si O O Si Si O O O O Si O O Si Si O O Si O O Si Si Si Si O Si O O O O O O Si Si O O O Si O O O O O Si O O O O O Si O O Hf O Hf Hf Hf Hf O O O O O O O O O O O Hf O O O O O O O O O O O O O O Hf Hf Hf O O O O O Hf Hf Hf O O O O O Hf Hf Hf Hf Hf Hf O Hf O Hf Hf O O O O O Hf Hf O O Hf O O O Th O O Th O O Pb Pb Pb Pb O O O Pb Pb O O O", "tags": "011010011110010011100101011000111100001111111011100001110000000000111001221111211121211221222121121212211212212121211212122122221122111121222112111111111111111111", "positions_angstrom": [[1.5, 6.109, 8.77], [1.845, 1.513, 9.862], [1.054, 10.127, 11.494], [9.453, 1.032, 5.443], [9.686, 6.816, 10.163], [4.208, 8.184, 6.448], [9.647, 2.476, 6.238], [8.345, 6.332, 11.048], [1.941, 8.891, 10.912], [4.633, 1.95, 14.707], [7.053, 4.087, 9.69], [3.072, 6.487, 8.637], [7.533, 4.379, 8.139], [8.71, 7.43, 15.566], [8.498, 3.562, 5.825], [2.8, 2.696, 7.762], [3.46, 9.472, 10.619], [2.367, 2.431, 13.341], [2.875, 4.822, 11.492], [9.347, 2.106, 7.801], [7.524, 4.675, 6.553], [0.803, 2.86, 13.154], [7.769, 8.031, 7.882], [4.235, 4.289, 13.746], [6.704, 9.218, 7.912], [0.302, 7.252, 9.078], [5.662, 4.843, 10.026], [3.265, 4.152, 5.678], [8.193, 6.123, 6.168], [9.105, 8.671, 5.642], [4.842, 10.127, 10.038], [1.657, 3.367, 16.745], [9.639, 0.659, 9.878], [0.294, 3.609, 15.849], [9.963, 10.041, 5.954], [0.976, 9.902, 5.435], [5.645, 8.907, 6.727], [2.952, 1.328, 8.627], [5.788, 0.307, 11.148], [4.661, 2.409, 11.983], [5.342, 6.278, 10.708], [3.555, 5.45, 12.806], [0.528, 0.92, 10.717], [3.984, 2.716, 13.435], [6.854, 6.981, 10.721], [2.338, 2.895, 6.206], [0.21, 2.015, 11.873], [3.991, 6.807, 9.954], [7.174, 2.05, 12.734], [3.351, 7.867, 7.801], [0.69, 3.065, 6.073], [9.98, 10.101, 7.577], [4.397, 5.188, 6.316], [6.145, 1.861, 11.538], [5.802, 9.092, 9.257], [8.766, 6.606, 12.566], [5.934, 4.643, 6.113], [2.359, 10.478, 6.05], [3.961, 5.355, 7.884], [3.424, 9.337, 5.628], [2.252, 0.192, 7.682], [2.692, 1.472, 5.456], [4.458, 0.77, 8.89], [8.807, 7.499, 6.775], [10.143, 7.243, 7.638], [4.354, 6.725, 5.701], [1.177, 8.533, 9.49], [8.223, 4.75, 10.62], [6.764, 2.553, 10.147], [9.003, 0.622, 8.358], [7.481, 0.161, 7.928], [4.888, 6.291, 12.276], [3.996, 5.009, 24.136], [5.146, 3.258, 24.561], [7.977, 8.447, 20.369], [5.581, 3.286, 19.26], [0.234, 6.698, 19.443], [0.32, 0.019, 19.189], [10.396, 3.268, 24.565], [1.614, 10.407, 20.889], [1.629, 6.749, 20.937], [1.679, 1.514, 18.755], [2.704, 3.266, 24.512], [9.763, 1.95, 19.587], [5.466, 5.009, 22.747], [4.429, 4.957, 18.845], [7.015, 4.813, 18.805], [5.465, 8.511, 22.745], [10.392, 10.267, 24.56], [10.078, 8.335, 16.704], [7.95, 10.265, 24.51], [7.992, 8.515, 22.553], [5.467, 1.512, 22.742], [9.297, 6.828, 20.885], [2.701, 10.262, 24.508], [0.288, 6.548, 17.385], [4.013, 10.279, 20.066], [2.745, 1.518, 22.552], [1.673, 7.67, 11.887], [2.743, 8.516, 22.548], [10.281, 10.208, 17.31], [5.143, 10.261, 24.557], [5.141, 6.759, 24.56], [6.509, 8.543, 19.026], [5.416, 6.818, 18.828], [1.331, 10.268, 23.034], [3.009, 1.553, 20.37], [7.994, 5.014, 22.555], [10.392, 6.764, 24.561], [0.247, 5.107, 15.266], [7.949, 6.768, 24.511], [1.61, 3.256, 20.752], [6.584, 3.262, 23.035], [7.996, 1.317, 20.425], [1.334, 3.268, 23.037], [3.861, 8.039, 18.41], [6.744, 6.656, 20.767], [7.996, 1.517, 22.554], [6.854, 10.234, 20.984], [7.953, 3.265, 24.512], [3.079, 5.06, 20.449], [3.994, 8.51, 24.133], [9.244, 8.514, 24.138], [8.089, 5.146, 20.531], [6.58, 6.761, 23.036], [9.247, 5.014, 24.139], [2.7, 6.766, 24.503], [3.999, 1.511, 24.136], [1.701, 5.122, 18.955], [0.589, 3.343, 18.821], [6.582, 10.263, 23.035], [0.215, 8.516, 22.748], [4.249, 3.224, 20.779], [7.075, 3.27, 20.892], [2.638, 6.227, 13.881], [1.188, 8.572, 19.096], [9.248, 1.517, 24.139], [2.932, 8.506, 20.273], [0.217, 1.52, 22.749], [2.745, 5.011, 22.55], [1.329, 6.765, 23.032], [0.114, 2.552, 14.605], [4.146, 2.098, 18.446], [0.215, 5.015, 22.746], [8.384, 5.537, 17.026], [9.709, 3.459, 17.052], [9.671, 4.814, 19.326], [0.414, 6.708, 13.545], [9.209, 10.06, 20.245], [6.272, 6.612, 16.979], [7.018, 2.373, 14.879], [5.343, 10.218, 18.216], [2.374, 6.251, 16.477], [1.106, 4.185, 10.458], [0.975, 8.025, 15.307], [4.102, 6.832, 20.604], [0.504, 4.382, 12.691], [6.621, 6.72, 14.587], [2.964, 1.503, 16.562], [7.394, 4.664, 15.22], [6.776, 1.618, 18.889], [9.006, 7.712, 18.548]]}, "structure_after_r2SCAN": {"cell_angstrom": [10.5, 10.5, 30.0], "elements": "O O O O O Si Si Si Si O Si Si O O O O O O O O Si Si O O Si Si O O O O Si O O Si Si O O Si O O Si Si Si Si O Si O O O O O O Si Si O O O Si O O O O O Si O O O O O Si O O Hf O Hf Hf Hf Hf O O O O O O O O O O O Hf O O O O O O O O O O O O O O Hf Hf Hf O O O O O Hf Hf Hf O O O O O Hf Hf Hf Hf Hf Hf O Hf O Hf Hf O O O O O Hf Hf O O Hf O O O Th O O Th O O Pb Pb Pb Pb O O O Pb Pb O O O", "tags": "011010011110010011100101011000111100001111111011100001110000000000111001221111211121211221222121121212211212212121211212122122221122111121222112111111111111111111", "positions_angstrom": [[1.5, 6.109, 8.77], [1.849, 1.486, 9.851], [1.061, 10.096, 11.491], [9.453, 1.032, 5.443], [9.682, 6.818, 10.146], [4.208, 8.184, 6.448], [9.647, 2.476, 6.238], [8.361, 6.309, 11.035], [1.952, 8.854, 10.928], [4.702, 1.864, 14.632], [7.075, 4.065, 9.688], [3.072, 6.487, 8.637], [7.533, 4.379, 8.139], [8.902, 7.182, 15.48], [8.498, 3.562, 5.825], [2.8, 2.696, 7.762], [3.469, 9.461, 10.633], [2.437, 2.41, 13.272], [2.961, 4.746, 11.423], [9.347, 2.106, 7.801], [7.524, 4.675, 6.553], [0.863, 2.793, 13.098], [7.769, 8.031, 7.882], [4.362, 4.22, 13.66], [6.704, 9.218, 7.912], [0.308, 7.251, 9.079], [5.677, 4.808, 10.021], [3.265, 4.152, 5.678], [8.193, 6.123, 6.168], [9.105, 8.671, 5.642], [4.842, 10.108, 10.028], [1.761, 3.066, 16.656], [9.643, 0.631, 9.87], [0.404, 3.363, 15.785], [9.963, 10.041, 5.954], [0.976, 9.902, 5.435], [5.645, 8.907, 6.727], [2.952, 1.328, 8.627], [5.85, 0.255, 11.103], [4.712, 2.335, 11.917], [5.366, 6.254, 10.682], [3.621, 5.37, 12.751], [0.539, 0.876, 10.695], [4.062, 2.653, 13.378], [6.878, 6.956, 10.674], [2.338, 2.895, 6.206], [0.236, 1.987, 11.822], [4.016, 6.802, 9.937], [7.239, 1.99, 12.676], [3.351, 7.867, 7.801], [0.69, 3.065, 6.073], [9.98, 10.101, 7.577], [4.397, 5.188, 6.316], [6.202, 1.807, 11.49], [5.782, 9.065, 9.234], [8.778, 6.557, 12.554], [5.934, 4.643, 6.113], [2.359, 10.478, 6.05], [3.961, 5.355, 7.884], [3.424, 9.337, 5.628], [2.252, 0.192, 7.682], [2.692, 1.472, 5.456], [4.458, 0.77, 8.89], [8.807, 7.499, 6.775], [10.143, 7.243, 7.638], [4.354, 6.725, 5.701], [1.192, 8.527, 9.489], [8.247, 4.727, 10.61], [6.813, 2.519, 10.107], [9.003, 0.622, 8.358], [7.481, 0.161, 7.928], [4.919, 6.272, 12.244], [4.178, 4.691, 24.026], [5.328, 2.94, 24.451], [8.098, 8.145, 20.256], [5.725, 2.983, 19.159], [0.37, 6.379, 19.367], [0.46, -0.263, 19.121], [10.578, 2.95, 24.455], [1.791, 10.088, 20.777], [1.792, 6.442, 20.823], [1.825, 1.215, 18.649], [2.886, 2.948, 24.401], [9.909, 1.646, 19.507], [5.648, 4.692, 22.637], [4.559, 4.638, 18.736], [7.148, 4.537, 18.694], [5.647, 8.193, 22.634], [10.574, 9.949, 24.45], [10.211, 8.087, 16.7], [8.132, 9.947, 24.4], [8.174, 8.197, 22.443], [5.649, 1.195, 22.632], [9.431, 6.524, 20.784], [2.883, 9.945, 24.397], [0.412, 6.259, 17.317], [4.161, 9.959, 19.884], [2.927, 1.2, 22.442], [1.681, 7.619, 11.877], [2.925, 8.199, 22.438], [10.356, 9.972, 17.26], [5.325, 9.944, 24.447], [5.322, 6.442, 24.449], [6.602, 8.242, 18.93], [5.554, 6.5, 18.717], [1.513, 9.95, 22.924], [3.171, 1.236, 20.255], [8.176, 4.696, 22.445], [10.574, 6.446, 24.451], [0.357, 4.867, 15.226], [8.131, 6.45, 24.4], [1.773, 2.942, 20.642], [6.766, 2.944, 22.925], [8.138, 1.004, 20.32], [1.516, 2.95, 22.926], [3.947, 7.664, 18.27], [6.889, 6.349, 20.663], [8.178, 1.199, 22.444], [7.0, 9.924, 20.87], [8.135, 2.947, 24.402], [3.229, 4.751, 20.339], [4.176, 8.193, 24.023], [9.426, 8.197, 24.028], [8.229, 4.843, 20.427], [6.762, 6.444, 22.926], [9.429, 4.696, 24.029], [2.882, 6.449, 24.393], [4.181, 1.193, 24.026], [1.838, 4.813, 18.858], [0.729, 3.037, 18.734], [6.764, 9.945, 22.925], [0.397, 8.199, 22.638], [4.413, 2.904, 20.682], [7.224, 2.959, 20.776], [2.681, 6.089, 13.831], [1.295, 8.271, 18.978], [9.43, 1.199, 24.029], [3.073, 8.19, 20.128], [0.399, 1.202, 22.638], [2.927, 4.694, 22.44], [1.511, 6.448, 22.922], [0.172, 2.364, 14.507], [4.282, 1.806, 18.336], [0.397, 4.698, 22.636], [8.521, 5.26, 16.919], [9.806, 3.186, 16.966], [9.812, 4.5, 19.242], [0.459, 6.555, 13.579], [9.342, 9.748, 20.138], [6.409, 6.322, 16.856], [7.101, 2.211, 14.82], [5.519, 9.939, 18.058], [2.538, 6.048, 16.452], [1.166, 4.14, 10.418], [1.135, 7.815, 15.33], [4.259, 6.53, 20.487], [0.561, 4.318, 12.641], [6.754, 6.516, 14.504], [3.088, 1.215, 16.466], [7.566, 4.448, 15.07], [6.906, 1.297, 18.777], [9.103, 7.396, 18.45]]}, "run_times": ["melt and quench of 2 cells with the learned potential PET-MAD, 64 runs (162 atoms): 2,107 to 6,017 s each on 4 vCPUs (AMD EPYC, Intel Xeon).", "r²SCAN relaxation, 128 runs (162 atoms): 150 to 1,161 s each on 16 vCPUs (AMD EPYC, Intel Xeon).", "HSE06 single point, 4 runs (162 atoms): 513 to 1,019 s each on 16 vCPUs (AMD EPYC, Intel Xeon)."]}